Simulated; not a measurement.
{"formula": "Sr2CoTaO6", "space_group": "Fm-3m", "property": "surface energy and band edges", "of": {"face": "(1 1 1)", "termination": "half a plane of Co, with SrO3 at 1.11 Å beneath it as cut"}, "method": {"name": "r²SCAN+U (U = 2.3 eV on Co) on a slab, with HSE06 for the band edges that are marked so", "program": "dft", "known_error": "In our tests on ten faces, ionisation energies were on average 0.4 eV off in HSE06 and 0.8 in r²SCAN, and up to 1.1 and 1.7 too low (MgO), and seven faces' affinities 0.3 and 0.4 eV off on average, and up to 0.9 and 1.2; the surface energy is untested. No slab in those tests had a U."}, "notes": ["The slab has no spin, so any moment that Co would take up at the face is left out.", "The band edges are the crystal's own, and leave out the face's states in the gap.", "The cut leaves half of one plane on each side, and a face that ends in a whole plane can have very different values.", "The cut breaks 22.9 Sr–O (2.75 Å) and 11.5 Co–O (1.92 Å) bonds per nm², for the two new faces together.", "With a U, the d or f electrons at a face may have several states, and no other was sought.", "The slab is bare and stoichiometric. A learned potential (PET-OMat) chose its cut and starting positions, from which r²SCAN+U relaxed it, with its middle held. A reconstruction may have been missed.", "The values leave out spin–orbit coupling.", "The remaining notes are on the crystal's structure and ground state.", "In a compound of low-spin Fe, Co or Ni without moments, the gap in r²SCAN+U can be too wide as well as too narrow."], "caution": "Some of these results are doubtful; see the notes after them.", "values": {"surface_energy_J_per_m2": 1.84, "ionisation_energy_eV": 5.18, "electron_affinity_eV": 2.58, "ionisation_energy_hse06_eV": 5.88, "electron_affinity_hse06_eV": 1.91, "gap_at_face_eV": 1.57, "filled_surface_states_above_valence_top_eV": 0.11, "empty_surface_states_below_conduction_bottom_eV": 0.91, "tensile_surface_stress_averaged_over_directions_N_per_m": -2.2, "outer_atoms_move_out_from_slab_middle_A": {"Co": -0.42}}, "structure": {"cell": {"a": 7.773}, "sites": [["Sr", "8c", 0.25, 0.25, 0.25], ["Co", "4a", 0, 0, 0], ["Ta", "4b", 0.5, 0.5, 0.5], ["O", "24e", 0.2464, 0, 0]], "relaxed_in": "r²SCAN+U (U = 2.3 eV on Co)", "starting_structure": "a calculated one from the Open Quantum Materials Database", "slab": {"atoms": 100, "thickness_A": 22.4, "surface_cell": {"a": 5.5, "b": 9.52, "gamma": 90.0}}}, "ground_state": {"method": "r²SCAN+U", "program": "dft", "energy_above_hull_meV_per_atom": 0, "magnetic_order": "none"}, "notes_on_the_results": {"notes": ["The band edges in HSE06 rest on its gap for the crystal, of 3.97 eV. If this gap lies between the filled and the empty d levels of Co, HSE06 may overstate it, since in pyrite it sets such levels over 1 eV farther apart than GW does (Zhang and Jiang, 2021, Front. Chem. 9, 747972)."]}, "run_times": {"this_property": ["The learned potential PET-OMat, first guess at the structure, which DFT may not use (10 atoms): 10 s on 4 vCPUs (AMD EPYC).", "The learned potential PET-OMat, screening and relaxations of candidate slabs, 4 runs (at most 128 atoms): from 52 s (1 face) to 6.6 min (8 faces) on 16 vCPUs (AMD EPYC), summing to 11 min.", "r²SCAN+U single point, 9 runs: from 9 s (10 atoms, 112 k-points) to 87 s (40 atoms, 12 k-points, cell with vacuum) on 4 vCPUs (AMD EPYC), summing to 5.3 min.", "r²SCAN+U single point, 4 runs (cell with vacuum): from 26 s (60 atoms, 6 k-points) to 97 s (100 atoms, 12 k-points) on 16 vCPUs (AMD EPYC), summing to 3.4 min.", "r²SCAN+U relaxation in a fixed cell (30 atoms, 9 k-points, cell with vacuum, 6 steps): 36 s on 4 vCPUs (AMD EPYC).", "r²SCAN+U relaxation in a fixed cell, 5 runs (cell with vacuum): from 23 s (50 atoms, 9 k-points, 5 steps) to 2.0 min (100 atoms, 6 k-points, 7 steps) on 16 vCPUs (AMD EPYC), summing to 4.8 min.", "r²SCAN+U single point with band energies, 3 runs (cell with vacuum): from 40 s (50 atoms, 16 k-points, bands at 17 k-points) to 3.1 min (100 atoms, 12 k-points, bands at 22 k-points) on 16 vCPUs (AMD EPYC), summing to 5.2 min.", "r²SCAN+U single point with band energies, 2 runs (10 atoms, bands at 1 k-point): 5 s (4×4×4 k-mesh) and 6 s (5×5×5 k-mesh) on 4 vCPUs (AMD EPYC).", "HSE06 single point with band energies (10 atoms, 5×5×5 k-mesh, bands at 1 k-point): 17 s on 16 vCPUs (AMD EPYC).", "HSE06 single point, 3 runs (cell with vacuum): from 91 s (30 atoms, 9 k-points) to 26 min (60 atoms, 6 k-points) on 16 vCPUs (AMD EPYC), summing to 35 min.", "Together these used 16 vCPU-hours.", "These runs were for 3 cuts of its faces together."]}}